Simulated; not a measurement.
{"formula": "TiFeCo2", "space_group": "Fm-3m", "property": "band gap", "method": {"name": "HSE06, without phonons or spin–orbit coupling", "program": "dft", "known_error": "In our tests HSE06 closed several narrow gaps, of up to 0.3 eV, and an optical one of 0.75 eV. A zero can also be false where the real crystal has a lower symmetry."}, "notes": ["The remaining notes are on the crystal's structure and ground state.", "r²SCAN puts the magnetic metals Cr, Fe and Co too low in energy beside many of their compounds, so one that has been made can seem unstable, most of all where that element is among its competing phases.", "r²SCAN can give a metal moments that are too large, or that the real one lacks, and can choose the wrong order."], "structure": {"cell": {"a": 5.823}, "sites": [["Ti", "4a", 0, 0, 0], ["Fe", "4b", 0.5, 0.5, 0.5], ["Co", "8c", 0.25, 0.25, 0.25]], "relaxed_in": "r²SCAN", "starting_structure": "a calculated one from the Alexandria database"}, "values": {"band_gap_eV": 0.0}, "ground_state": {"method": "r²SCAN", "program": "dft", "energy_above_hull_meV_per_atom": 7, "band_gap_eV": 0.0, "magnetic_order": "ferromagnetic"}, "notes_on_the_results": {"notes": ["Neither spin has a gap at the Fermi level in HSE06."]}, "run_times": {"this_property": ["HSE06 single point with band energies (4 atoms, 7×7×7 k-mesh, bands at 7 k-points, spin-polarised): 16 s on 16 vCPUs (AMD EPYC).", "HSE06 single point (4 atoms, 7×7×7 k-mesh, spin-polarised): 15 s on 16 vCPUs (AMD EPYC).", "Together these used 8.3 vCPU-minutes."]}}